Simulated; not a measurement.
{"about": "The threshold displacement energy is the least kinetic energy that one atom of a crystal has to be given for a defect to be left behind. It decides which ions and electrons damage the crystal in plasma etching, ion implantation and electron microscopy, and it depends strongly on the direction of the kick.", "case": "Si, bonded to 4 Si, in Si (diamond structure), kicked in one direction (about 3° off [2 1 1], 22° from pointing at a bonded neighbour)", "series": ["Displacing Si, bonded to 4 Si, in Si (diamond structure), as the kick's direction (indexed in cubic axes) changes", "Displacing an atom A, bonded to 4 A, in crystals A of the diamond structure, with the kick's direction fixed (about 3° off [2 1 1], 22° from pointing at a bonded neighbour), as the crystal changes"], "method": "Born–Oppenheimer molecular dynamics in r²SCAN, in VASP (plane waves to 300 eV, the PAW files Si, one mean-value k-point, no spin, and Gaussian smearing of 0.1 eV), in a cell of 144 atoms at the lattice constants of r²SCAN. One atom of the relaxed crystal is given the kick, and our own velocity Verlet integrator moves the atoms on VASP's forces. Friction on the half of the atoms that lie farthest from the kick stands in for the rest of the crystal. A trajectory ends once every atom is back on a site of its own element, though not necessarily its first one, or once the damage has stopped changing. In this crystal the damage was watched for twice as long as in others, and wasn't relaxed, so it's read from the last, warm frame. Its thresholds may therefore be too low. In a test with a classical potential, 2 of the 18 vacancies that this rule found healed when they were relaxed, and one became a bond defect. In this crystal's own trajectories, some damage healed only after 0.6 to 1.2 ps, but all 16 of the thresholds' pairs that were followed to about 3 ps lasted. The kick is raised in strides of 20%, or more while no atom gets far, and the first stride that leaves damage is halved. Where an atom first went over 1.8 bonds and came back, at under two thirds of the threshold, the kicks 9.5% on either side are tried too.", "limits": "The nuclei are classical and start at rest, with no thermal or zero-point motion, which would blur the threshold. The electrons stay in their lowest state without spin, so excited states and doping play no part. The cell as a whole is neutral, though a vacancy and an interstitial in it can take opposite charges. Damage counts as lasting if it's still there at the end, however small the barrier to its healing, so much of it may not survive at room temperature. A stronger kick doesn't always leave more damage, and a narrow window of damage can be missed between the kicks that were tried, or below them.", "tests_of_the_method": "The cell's size, the friction and the rules for ending a trajectory were tested without DFT, on 180 thresholds in eight classical models of Si, diamond, SiC, GaN, CdTe, quartz and MgO, against longer runs in cells of about 4,000 atoms with no friction, and with the damage relaxed in both. Of the thresholds for any damage, 60% were the same and 86% within 20%, but 8% differed by over a factor of 1.5, and those for a vacancy and an interstitial did about as well. In the same models a search in steps of 9.5% found a lower window of damage in a tenth of the cases, a median 30% lower. The PAW files' errors at short range are from two free atoms' energy in r²SCAN, in VASP at 400 eV, less that with all electrons, in PySCF. Of 24 relaxed vacancy–interstitial pairs that were drawn at random (in Al2O3, AlN, GaAs, Ge, MgO, Si3N4, SiC, SiGe, SiO2), and run for 0.5 ps at about 250 K, 24 lasted. ", "lab_check": "In tetrahedral semiconductors this method passed its check against measurements. It sets r²SCAN's least threshold for a vacancy and an interstitial, over 10 to 16 directions, against one study's least threshold for each atom, as measured by irradiation with electrons: Si in Si, 10.4 against 12.9 eV (−19%, Loferski and Rappaport, Phys. Rev. 111, 432 (1958)); Ge in Ge, 9.52 against 14.5 eV (−34%, Loferski and Rappaport, Phys. Rev. 111, 432 (1958)); C in diamond, 31.1 against 35 eV (−11%, Phys. Rev. B 14, 3690 (1976)); C in SiC (3C), 18 against 21 eV (−14%, Limoge, C. R. Physique 9, 370 (2008)); As in GaAs, 10.4 against 10 eV (+4%, Barry et al., IEEE Trans. Nucl. Sci. 37, 1726 (1990)); P in InP, 10.4 against 8 eV (+30%, Massarani and Bourgoin, Phys. Rev. B 34, 2470 (1986)); Ga in GaN, 23.7 against 19 eV (+25%, IEEE Trans. Nucl. Sci. (2002)). The median error is 19%, against a pass mark of 25%. Of the 13 pairs whose measured values differ by a factor of 1.5 or more, 11 are in the right order, against a mark of 80%, and the error in their log ratios is 32% of those ratios' size, against a mark of 50%. Our rule for an empty site was changed after InP's first results had been seen. That is 7 of the 14 atoms that were planned, and the rest were left out for their cost and their little use in chips. Indium in InP wasn't among them, as its two measurements disagree (3 to 4 eV, and 6.7), but our 10.4 eV is at least 55% over both, and with 6.7 the pairs' order would just miss its mark. Our damage may be among any element and has to last only a picosecond or less, whereas a measurement is put down to one element, and sees only defects that last far longer.", "crystal_in_r²SCAN": {"name": "Si (diamond structure)", "axes_in_which_directions_are_indexed_Å": {"a": [5.44, 0.0, 0.0], "b": [0.0, 5.44, 0.0], "c": [0.0, 0.0, 5.44]}, "volume_per_atom_Å³": 20.12, "masses_Da": {"Si": 28.08}, "shortest_distance_between_the_supercell's_images_Å": 15.9, "the_struck_atom's_bonds_Å": {"Si": [2.36, 2.36, 2.36, 2.36]}, "the_struck_atom's_Bader_charge": 0.0, "mean_Bader_charges": {"Si": 0.0}}, "direction": {"name": "about 3° off [2 1 1], 22° from pointing at a bonded neighbour", "unit_vector": [0.845, 0.372, 0.384], "atoms_near_its_line": [{"element": "Si", "ahead_Å": 0.12, "aside_Å": 2.35}, {"element": "Si", "ahead_Å": 2.18, "aside_Å": 0.9}, {"element": "Si", "ahead_Å": 3.31, "aside_Å": 1.96}, {"element": "Si", "ahead_Å": 3.34, "aside_Å": 1.9}]}, "threshold_displacement_energy_in_r²SCAN": {"for_any_lasting_damage": {"eV": 15.0, "between_eV": [14.3, 15.7]}, "for_a_vacancy_and_an_interstitial": {"eV": 15.0, "between_eV": [14.3, 15.7]}, "about": "Each is the middle of the two kicks that it lies between. The second needs an empty site: one that is left over when as many sites as possible are each given an atom of their own, within 0.8 of their shortest bond, or 0.65 for an atom of another element that has a nearer site. Since this crystal's frames are warm, the atom that started on a site also fills it from within a whole bond, if it's on no other site. The second is usually sought up to three times the first, or 153 eV. The first also counts switched bonds and swapped atoms. Either counts damage among any of the crystal's elements, and not only the struck one."}, "kicks_tried_in_r²SCAN": [{"kick_eV": 6.91, "outcome": "no damage: the crystal healed", "farthest_move_of_the_struck_atom_Å": 0.92, "most_kinetic_energy_of_another_atom_eV": 3.4, "fs": 152, "steps": 47, "drift_in_energy_as_percent_of_the_kick": -0.2}, {"kick_eV": 8.29, "outcome": "no damage: the crystal healed", "farthest_move_of_the_struck_atom_Å": 1.03, "most_kinetic_energy_of_another_atom_eV": 3.8, "fs": 163, "steps": 52, "drift_in_energy_as_percent_of_the_kick": -0.4}, {"kick_eV": 9.95, "outcome": "no damage: the crystal healed", "farthest_move_of_the_struck_atom_Å": 1.19, "most_kinetic_energy_of_another_atom_eV": 4.5, "fs": 180, "steps": 59, "drift_in_energy_as_percent_of_the_kick": -0.5}, {"kick_eV": 11.9, "outcome": "no damage: the crystal healed", "farthest_move_of_the_struck_atom_Å": 1.42, "most_kinetic_energy_of_another_atom_eV": 5.5, "fs": 230, "steps": 74, "drift_in_energy_as_percent_of_the_kick": -0.5}, {"kick_eV": 14.3, "outcome": "no damage: the crystal healed", "farthest_move_of_the_struck_atom_Å": 2.03, "most_kinetic_energy_of_another_atom_eV": 6.6, "fs": 267, "steps": 87, "drift_in_energy_as_percent_of_the_kick": -0.3}, {"kick_eV": 15.7, "outcome": "damage (empty sites: 1 Si; atoms between sites or sharing one: 1 Si)", "farthest_move_of_the_struck_atom_Å": 2.76, "most_kinetic_energy_of_another_atom_eV": 7.2, "fs": 1171, "steps": 259, "drift_in_energy_as_percent_of_the_kick": -0.1}, {"kick_eV": 17.2, "outcome": "damage (empty sites: 1 Si; atoms between sites or sharing one: 1 Si)", "farthest_move_of_the_struck_atom_Å": 3.01, "most_kinetic_energy_of_another_atom_eV": 7.9, "fs": 753, "steps": 179, "drift_in_energy_as_percent_of_the_kick": -0.2}], "course_of_the_weakest_damaging_kick_in_r²SCAN": {"kick_eV": 15.7, "columns": ["fs", "the struck atom's distance from its site, Å", "its kinetic energy, eV", "the cell's potential energy, eV"], "rows": [[3.27, 0.34, 14.73, 0.95], [5.54, 0.56, 12.65, 2.94], [8.03, 0.77, 9.17, 5.89], [11.06, 0.98, 5.28, 7.67], [16.67, 1.22, 3.35, 5.1], [24.75, 1.47, 2.24, 6.33], [37.19, 1.8, 0.92, 8.75], [55.62, 2.22, 0.74, 11.47], [83.08, 2.68, 0.53, 13.24]], "highest_potential_energy": {"eV": 13.79, "as_percent_of_the_kick": 88, "fs": 103.0, "the_struck_atom's_distance_from_its_site_Å": 2.76}, "most_kinetic_energy_of_another_atom": {"element": "Si", "eV": 7.24, "fs": 18.3}, "closest_approaches_Å": {"Si–Si": 1.68}, "error_of_the_PAW_files_for_two_free_atoms_that_close_as_percent_of_the_kick": {"Si–Si": -0.4}}, "what_it_leaves_in_r²SCAN": {"kick_eV": 15.7, "the_struck_atom_ends": "on its own site, 0.2 Å from its start", "empty_sites": [{"element": "Si", "from_the_struck_atom's_site_Å": 3.85}], "atoms_out_of_place": 1, "those_atoms": [{"atom": "another Si (number 19)", "moved_Å": 4.67, "nearest_site": "Si", "from_that_site_Å": 2.25, "from_the_nearest_empty_site_or_its_periodic_image_Å": 4.39, "neighbours_Å": [["Si", 2.37], ["Si", 2.39], ["Si", 2.49], ["Si", 2.56], ["Si", 2.59], ["Si", 2.73], ["Si", 2.76]]}], "atoms_that_took_a_like_atom's_site": 1}, "energies_by_method": {"about": "Single points in VASP, without spin, on the r²SCAN structures from the kick of 15.7 eV, each less the perfect cell's energy in the same method. They show how far the methods agree on the energies behind the threshold, and aren't thresholds themselves.", "potential_energy_of_its_highest_frame": {"r²SCAN": {"eV": 13.79}, "PBEsol": {"eV": 11.7, "percent_over_r²SCAN": -15.2}, "RPBE": {"eV": 12.46, "percent_over_r²SCAN": -9.7}, "HSE06": {"eV": 14.29, "percent_over_r²SCAN": 3.6}, "with_other_settings": {"r²SCAN on four k-points": {"eV": 13.68, "percent_over_r²SCAN": -0.8}}, "the_methods_agree_on_its_sign": true}}, "projectiles_from_r²SCAN's_threshold_for_any_damage": {"about": "The least energy with which each could hand a free atom of this element 15.0 eV, in one head-on collision. These aren't a real ion's thresholds: it loses energy on its way in and pushes on several atoms at once, but in a compound can hand on more by way of another element's atom.", "ions_eV": {"H": 112.0, "He": 34.3, "B": 18.7, "F": 15.6, "Ar": 15.5, "As": 18.9, "Xe": 25.8}, "electron_keV": 165.0}, "structures": {"about": "Lengths are in Å, positions are Cartesian, and atoms are counted from 0.", "primitive_cell": {"symbols": ["Si", "Si"], "cell": [[0.0, 2.72, 2.72], [2.72, 0.0, 2.72], [2.72, 2.72, 0.0]], "positions": [[4.0801, 4.0801, 4.0801], [0.0, 0.0, 0.0]]}, "struck_atom_of_the_primitive_cell": 0, "supercell_in_primitive_vectors": [[-5, 2, 2], [-2, 5, -1], [-1, -2, -2]], "struck_atom_of_the_supercell": {"number": 0, "starts_at": [12.24, -17.68, -4.08]}, "supercell_after_the_kick_of_15.7_eV": {"symbols": ["Si", "Si", "Si", "Si", "Si", "Si", "Si", "Si", "Si", "Si", "Si", "Si", "Si", "Si", "Si", "Si", "Si", "Si", "Si", "Si", "Si", "Si", "Si", "Si", "Si", "Si", "Si", "Si", "Si", "Si", "Si", "Si", "Si", "Si", "Si", "Si", "Si", "Si", "Si", "Si", "Si", "Si", "Si", "Si", "Si", "Si", "Si", "Si", "Si", "Si", "Si", "Si", "Si", "Si", "Si", "Si", "Si", "Si", "Si", "Si", "Si", "Si", "Si", "Si", "Si", "Si", "Si", "Si", "Si", "Si", "Si", "Si", "Si", "Si", "Si", "Si", "Si", "Si", "Si", "Si", "Si", "Si", "Si", "Si", "Si", "Si", "Si", "Si", "Si", "Si", "Si", "Si", "Si", "Si", "Si", "Si", "Si", "Si", "Si", "Si", "Si", "Si", "Si", "Si", "Si", "Si", "Si", "Si", "Si", "Si", "Si", "Si", "Si", "Si", "Si", "Si", "Si", "Si", "Si", "Si", "Si", "Si", "Si", "Si", "Si", "Si", "Si", "Si", "Si", "Si", "Si", "Si", "Si", "Si", "Si", "Si", "Si", "Si", "Si", "Si", "Si", "Si", "Si", "Si"], "cell": [[10.8802, -8.1601, -8.1601], [10.8802, -8.1601, 8.1601], [-10.8802, -8.1601, -8.1601]], "positions": [[12.19, -17.54, -3.93], [8.22, -21.79, -8.18], [17.67, -15.02, -1.41], [13.53, -18.95, -5.35], [6.71, -12.15, -9.57], [2.72, -16.29, -13.6], [9.48, -12.23, -6.81], [5.44, -16.29, -10.93], [9.5, -14.97, -4.09], [5.47, -18.98, -8.17], [12.18, -12.3, -4.12], [8.17, -16.29, -8.17], [12.89, -15.83, -2.22], [8.21, -18.98, -5.39], [14.93, -12.19, -1.46], [10.85, -16.35, -5.44], [17.7, -9.47, -1.4], [13.62, -13.64, -5.43], [17.76, -12.21, 1.39], [16.15, -13.57, 0.06], [20.38, -9.53, 1.33], [16.3, -13.61, -2.79], [3.83, -9.3, -9.58], [-0.02, -13.61, -13.59], [6.83, -9.56, -6.83], [2.7, -13.57, -10.87], [9.56, -6.83, -6.79], [5.32, -10.72, -10.87], [6.79, -12.23, -4.08], [2.73, -16.31, -8.19], [9.52, -9.53, -4.07], [5.41, -13.58, -8.18], [12.22, -6.77, -4.07], [8.16, -10.89, -8.23], [9.66, -12.41, -1.42], [5.44, -16.32, -5.45], [12.23, -9.52, -1.36], [8.14, -13.59, -5.43], [14.97, -6.78, -1.39], [10.87, -10.87, -5.46], [12.31, -12.28, 1.32], [8.16, -16.33, -2.72], [14.94, -9.51, 1.37], [11.13, -13.85, -2.78], [17.67, -6.79, 1.35], [13.51, -10.86, -2.79], [17.66, -9.51, 4.09], [13.57, -13.72, -0.12], [1.31, -9.58, -6.86], [-2.72, -13.6, -10.86], [4.05, -6.92, -6.74], [-0.05, -10.89, -10.92], [4.07, -9.54, -4.09], [-0.02, -13.59, -8.13], [6.82, -6.83, -4.03], [2.73, -10.88, -8.2], [9.49, -4.1, -4.09], [5.41, -8.23, -8.16], [6.88, -9.56, -1.35], [2.75, -13.58, -5.45], [9.5, -6.81, -1.33], [5.43, -10.87, -5.44], [12.2, -4.05, -1.35], [8.17, -8.17, -5.45], [6.8, -12.27, 1.33], [2.73, -16.32, -2.71], [9.55, -9.57, 1.31], [5.44, -13.59, -2.71], [12.27, -6.79, 1.35], [8.23, -10.96, -2.71], [14.94, -4.05, 1.31], [10.87, -8.15, -2.71], [12.25, -9.53, 4.07], [8.19, -13.62, -0.03], [14.97, -6.79, 4.09], [10.92, -10.96, -0.04], [17.68, -6.8, 6.8], [13.58, -10.91, 2.7], [-1.23, -6.85, -6.96], [-5.44, -10.89, -10.88], [1.35, -6.81, -4.08], [-2.74, -10.88, -8.14], [4.06, -4.08, -4.07], [0.24, -8.21, -8.39], [1.35, -9.52, -1.33], [-2.71, -13.65, -5.46], [4.09, -6.83, -1.34], [-0.02, -10.9, -5.42], [6.79, -4.09, -1.34], [2.63, -8.24, -5.41], [9.5, -1.39, -1.37], [5.46, -5.46, -5.38], [4.03, -9.5, 1.42], [0.05, -13.6, -2.72], [6.72, -6.84, 1.45], [2.72, -10.88, -2.68], [9.48, -4.09, 1.37], [5.45, -8.2, -2.69], [6.83, -9.51, 4.07], [2.72, -13.54, 0.05], [9.59, -6.8, 4.04], [5.44, -10.84, 0.04], [12.27, -4.07, 4.09], [8.13, -8.16, 0.03], [12.29, -6.78, 6.83], [8.18, -10.91, 2.7], [14.98, -4.06, 6.83], [10.93, -8.19, 2.67], [-1.33, -4.13, -4.12], [-5.44, -8.15, -8.15], [-1.37, -6.77, -1.37], [-5.46, -10.88, -5.43], [1.38, -4.09, -1.35], [-2.65, -8.15, -5.51], [4.09, -1.35, -1.35], [0.05, -5.48, -5.51], [1.32, -6.78, 1.39], [-2.71, -10.89, -2.73], [4.08, -4.13, 1.38], [0.0, -8.15, -2.7], [6.79, -1.36, 1.37], [2.73, -5.47, -2.71], [3.85, -6.85, 4.32], [-0.01, -10.87, -0.02], [6.83, -4.1, 4.04], [2.7, -8.14, 0.04], [9.52, -1.35, 4.08], [5.41, -5.46, 0.0], [9.56, -4.08, 6.78], [5.34, -8.15, 2.88], [12.22, -4.0, 9.6], [8.26, -8.21, 5.38], [-1.27, -1.39, -1.38], [-5.44, -5.4, -5.41], [1.38, -1.36, 1.36], [-2.76, -5.41, -2.72], [4.1, 1.39, 1.37], [0.04, -2.77, -2.75], [4.06, -1.36, 4.06], [-0.02, -5.41, 0.01], [6.87, 1.37, 4.03], [2.74, -2.73, 0.02], [4.03, 4.13, 4.1], [0.05, 0.0, 0.01]]}}, "run_times": ["r²SCAN relaxation of the crystal's own cell in VASP (2 atoms): 25 s on 16 vCPUs (AMD EPYC).", "r²SCAN relaxation in VASP (144 atoms): 186 s on 32 vCPUs (AMD EPYC).", "a leg of a r²SCAN trajectory in VASP, 9 runs (144 atoms): 819 to 3,644 s each on 32 vCPUs (AMD EPYC, Intel Xeon).", "single points in VASP (r²SCAN, PBEsol, RPBE), 2 runs (144 atoms): 129 to 143 s each on 32 vCPUs (AMD EPYC, Intel Xeon).", "single point in VASP (r²SCAN), 2 runs (144 atoms): 184 to 361 s each on 32 vCPUs (AMD EPYC, Intel Xeon).", "single points in VASP (r²SCAN, HSE06), 2 runs (144 atoms): 1,165 to 1,305 s each on 32 vCPUs (AMD EPYC).", "r²SCAN single point in VASP, with Bader's charges by critic2 (144 atoms): 74 s on 32 vCPUs (AMD EPYC)."]}